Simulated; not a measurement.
{"formula": "YOF", "space_group": "Pnma", "property": "point defect", "of": {"defect": "interstitial O"}, "method": {"name": "r²SCAN supercell at one k-point, searched from several starting structures in PBEsol, corrected for its size, and set against HSE06's band edges", "program": "VASP 6.6.1, with our DFT code for the band edges and the permittivity, and pydefect 0.10.1 for the correction"}, "notes": ["Charges from +2 to −2 were calculated, in a supercell of 96 atoms whose images lie 11.0 Å apart. There, at one mean-value k-point, away from Γ, VASP relaxed 22 defect structures with PBEsol, and then, with r²SCAN, the best at each charge that the defect held. A relaxation stops, often at its first step in the second functional, once it is predicted to gain under 4 meV more in the first or 8 meV in the second, and that gain is counted. One that runs out of steps may have up to 50 meV left. The size correction (after Kumagai and Oba) uses a static permittivity of 8.4 to 13.8 by axis.", "The remaining notes are on the crystal's structure and ground state.", "The gap in r²SCAN is typically 20 to 30% too narrow, by our tests."], "values": {"host_band_gap_eV": 6.66, "stable_charges": [2, 1, 0, -2], "transition_levels": [{"charges": "+2/+1", "above_valence_band_eV": 0.85, "below_conduction_band_eV": 5.81}, {"charges": "+1/0", "above_valence_band_eV": 0.96, "below_conduction_band_eV": 5.7}, {"charges": "0/-2", "above_valence_band_eV": 1.94, "below_conduction_band_eV": 4.72}], "formation_energy_with_fermi_level_at_valence_band_top_eV": {"+2": 0.64, "+1": 1.49, "0": 2.45, "-1": 4.61, "-2": 6.32}, "formation_energy_with_fermi_level_in_mid_gap_eV": -0.34, "growth_for_these_energies": {"favours_the_defect": "most", "chemical_potentials_from_elements_at_0_K_eV": {"O": -1.1}, "in_equilibrium_with": ["O₂ gas at 1000 K and 1 bar"]}, "opposite_growth": {"chemical_potentials_from_elements_at_0_K_eV": {"O": -6.51}, "in_equilibrium_with": ["elemental Y", "solid Y₃O₂F₅ (structure by analogy)"], "adds_to_formation_energy_eV": 5.41}, "unpaired_electrons": {"+2": 0, "+1": 1, "0": 0, "-2": 0}, "capture_of_a_carrier": {"charge_before": 0, "captures": "electron", "zero_phonon_line_eV": 4.49, "relaxation_energy_eV": 4.48, "mean_phonon_energy_meV": null, "huang_rhys_factor": null, "classical_barrier_to_nonradiative_capture_eV": null, "emission_peak_if_radiative_eV": null, "emission_width_at_300_K_eV": null}}, "structure": {"cell": {"a": 10.961, "b": 3.697, "c": 4.064}, "sites": [["Y", "4c", 0.1014, 0.25, 0.2467], ["O", "4c", 0.0165, 0.25, 0.7449], ["F", "4c", 0.2736, 0.25, 0.5884]], "relaxed_in": "r²SCAN", "starting_structure": "a calculated one from the Alexandria database"}, "ground_state": {"method": "r²SCAN", "program": "our DFT code", "energy_above_hull_meV_per_atom": 19, "magnetic_order": "none"}, "notes_on_the_results": {"notes": ["Aligned by the mean electrostatic potential, HSE06's valence-band top lies 0.73 eV below r²SCAN's, and its conduction-band bottom 0.32 eV above r²SCAN's, whose gap is 5.61 eV with the supercell's settings. Unless it is said below, a deep level stays put while those edges move, so its depth changes by that edge's shift.", "The level (0/−2) takes more than one electron at once (negative U), and there the charge −1 lies 0.23 eV higher.", "At a charge of −2, it has 4 Y at 2.28 to 2.51 Å, 3 F at 2.66 to 2.73 Å and 1 O at 2.75 Å, and one F atom has moved 2.2 Å away from it. At a charge of 0, it has 1 O at 1.46 Å. At a charge of +1, with one unpaired electron and 76% of the atoms' spin on two O, it has 1 O at 1.40 Å. At a charge of +2, it has 2 O at 1.44 to 1.48 Å.", "From its element at 0 K, whatever else that would form, it costs 1.10 eV less.", "At a charge of 0 the defect can capture an electron from the conduction-band bottom, which frees 4.49 eV. The atoms then rearrange, by 22.5 amu^½ Å in mass-weighted distance, and give 4.48 eV to phonons, so the emission peaks at 0.00 eV. Of that relaxation, 0.37 eV is the correction for the cell's size, mostly for the ions' polarisation beyond it. The motion and its forces are only those within the cell. An atom moves by 1.5 Å or more, so that distance is too long if a like site lies nearer. By the forces that set off that motion, the phonons' mean energy is 72 meV, and so the Huang–Rhys factor is 62. That makes the band 1.34 eV wide at half its height in the cold, and 1.43 eV at 300 K. The two states' parabolas cross 0.00 eV up, which is the classical barrier to capture without light. Any error in HSE06's gap passes into these energies. This capture is at the level (0/−1), 2.17 eV above the valence-band top and 4.49 eV below the conduction-band bottom. That isn't among the levels above, since the state at a charge of −1 misses being stable by 0.23 eV where it comes nearest. In that state, with one unpaired electron and 77% of the atoms' spin on one O, it has 3 Y at 2.32 to 2.41 Å, 3 F at 2.32 to 2.69 Å and 2 O at 2.70 to 2.82 Å, and one F atom has moved 2.1 Å away from it. One pair of parabolas doesn't describe so long a move, so the phonons' energy, the Huang–Rhys factor and the barrier can't be trusted. By these energies so much of what the capture frees goes to phonons that it would hardly give light, so its peak and width are only for information. The electron is taken from its band's edge, though by this method it first traps itself in this crystal, by 0.69 eV, which would lower the zero-phonon line by as much. In our tests in GaN, this method's emission peaks were 0.15 to 0.9 eV too low.", "F₂ and O₂ are taken as no richer than at 1000 K and 1 bar, and all else is at 0 K. With the Fermi level less than 3.50 eV below the conduction-band bottom its energy is below zero, so it would form until it had pushed the Fermi level back.", "By this method, the last hole at a charge of +2 is bound hardly more deeply, if at all, than one that traps itself in the perfect crystal, which gains 0.75 eV with its self-interaction avoided. So it may belong or pass to the host, and that charge may not be stable. The charge +1 is stable by only 0.05 eV, which is within this method's error, so it may not be stable at all. Each charge's spin was chosen at a k-point that splits degenerate levels, and in PBEsol unless another came close there, so a higher one may be the true one. Only its likeliest places were calculated, so a lower one may have been missed. At a charge of −2 it has pushed one F so far that it may have taken that atom's site, and left that atom as the interstitial. The two may then cost less apart. Only the nearest neighbours are listed, so longer bonds may be left out. HSE06 often makes so wide a gap too narrow, by a few tenths of an eV or, in the widest, by over 2 eV, so levels may lie further from one edge or both than is given, and one just inside the true gap may be missed. The edges' error also passes into the formation energies of charged states, and of those with a shallow or localised carrier.", "The remaining notes are on the crystal's structure and ground state.", "The crystal lies 19 meV per atom above another structure of this formula, a measured one (COD 2106385) in space group R-3m."], "on_the_method": {"known_error": "This sort of defect wasn't checked systematically, but donors' levels deeper than 0.1 eV were 0.4 eV from measured ones on average, and anion vacancies' 0.6 eV; formation energies were 0.5 eV off for Schottky and Frenkel pairs, nearly all in halides, and a like calculation of neutral oxygen vacancies was 0.8 eV off."}}, "run_times": {"this_property": ["Our DFT code, r²SCAN single point (12 atoms, 60 k-points): 7 s on 4 vCPUs (AMD EPYC).", "Our DFT code, HSE06 single point (12 atoms, 36 k-points): 25 s on 16 vCPUs (AMD EPYC).", "Our DFT code, r²SCAN single point with band energies (12 atoms, 120 k-points, bands at 4 k-points): 13 s on 4 vCPUs (AMD EPYC).", "Our DFT code, r²SCAN DFPT Γ-point phonons, permittivity and Born charges with their ground state (12 atoms, 60 k-points, further k-points of its own for the field's response): 19 s on 16 vCPUs (AMD EPYC).", "pydefect, finite-size charge corrections, 20 runs: 2 to 3 s each on 4 vCPUs (AMD EPYC), summing to 45 s.", "Its runs, timed or not, include those on the perfect crystal, and any on an element, but not those behind its hull of competing phases."]}}